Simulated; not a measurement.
{"step": "Ti(NH3)Br3* → TiBr3* + NH3*", "face": "TiN(100)", "about": "Part of a network of reactions for the thermal atomic layer deposition of TiN on itself. The slab was cut from the crystal at rev-vdW-DF2's lattice (a = 4.230 Å), and is 6.4 Å thick, with its lowest 50% of atoms held and N and Ti outermost. In rev-vdW-DF2 it had the lowest surface energy of 6 endings with the film's own formula, of 6 low-index faces that aren't polar, each in its smallest cell. In rev-vdW-DF2's tests of this slab with Cl, CO and an adatom, a finer k-mesh than the energies' moved an energy of adsorption by up to 0.03 eV (1.4%), a wider cell (where the site was the same) by 0.010 eV (0.5%), and more held layers by 0.12 eV (6.2%), where the percentages are of those energies' mean size. Its low work function can bring the program's warning of density in the vacuum, but 7.5 Å more vacuum moved the energies of NH₃, NH₂ and Br by under 0.001 eV (0.1% of their binding). Vibrations are taken on a rigid slab, so by the reduced mass the stretch of a bond to one of its N, other than H's, can be a quarter or more too low.", "method": "Plane-wave PAW DFT in our DFT code. rev-vdW-DF2 made the structures and vibrations, from starts that learned potentials proposed, and r²SCAN+rVV10, optB88-vdW and RPBE are single points on those structures. optB88-vdW is close kin to rev-vdW-DF2, so their agreement shows little, and RPBE has no dispersion, so it binds large fragments too weakly. A star marks what is adsorbed. Each fragment is alone in its cell on a clean face, where a film that grows is crowded and rough. Energies are electronic, with no zero-point energy unless they say so. The slab is Ti48N48, with its lowest 48 atoms held, in a cell of 1.07 nm² by 22.5 Å, with a dipole correction. Its k-mesh is 2×2 shifted for structures and 3×3 for energies, which are extrapolated from a Gaussian smearing of 0.2 eV. Each energy had a search for lower electronic states. rev-vdW-DF2's also tested for a magnet, and the other methods have spin only where it found one. Wavenumbers are with the slab held still, so by the reduced mass the stretch of a bond to one of its atoms is too low, by up to about half where that atom is much the lighter. Reactants and products are each at their lowest found, and apart, from runs that aren't among those timed here. Atoms count as bonded within 1.22 times the sum of their covalent radii plus 0.1 Å, and hollows of different stacking aren't told apart.", "search": "The learned potential PET-MAD began 18 scans and 40 guesses with the bonds half made, and refined the lowest, which it also tried at 24 other places. Another learned potential climbed from 32 copies of the lowest tops. DFT tried 4 of the lowest paths, and a lower one may exist. Moves between sites and conformers are taken to be faster than the step. One calculator jumped between all these structures, which is the likely cause of any warning on its trajectory's energy.", "known_errors": ["Against 15 barriers of small molecules on Ru, Rh, Ir and NiAl, derived from measurements (three are those of functionals that match molecular beams, one of them RPBE), the mean absolute error was 0.41 eV (46% of the mean size) in rev-vdW-DF2, 0.50 (55%) in r²SCAN+rVV10, 0.35 (39%) in optB88-vdW and 0.16 (18%) in RPBE. On average rev-vdW-DF2 put the 7 from the gas 0.56 eV (77%) too low, the 5 splittings on the surface 0.29 eV (31%) too low and the 3 recombinations 0.28 eV (22%) too high. In rev-vdW-DF2, 29 differences between them of over 0.2 eV (0.87 on average) were 58% off, and 86% had the right sign. So rev-vdW-DF2 missed our pass mark (0.2 eV and 25%, with differences under 50% off and 85% right in sign). RPBE met it. Trends between faces are barely tested. No measured case had a halogen, a precursor or a large ligand, or was on Mo or a silicide.", "In all 26 whole reactions that were checked against tabulated enthalpies (of metal halides, carbonyls and RuO₄), all four methods put the way from the gaseous precursor to the film too far uphill, by a mean 1.6 to 1.9 eV a molecule (47% to 57% of the mean size). Their spread doesn't show this error, and how it's shared among the steps is unknown.", "A random 162 steps were searched again on PET-MAD alone, about three times as hard and from another seed. In rev-vdW-DF2 its top was over 0.1 eV lower (about 14% of a typical barrier) in 24, and that much higher in 11. Only 10 of the lower ones were converged saddles that lead to the products, and those were at most 0.5 eV lower.", "As a test of the program alone, VASP made r²SCAN+rVV10 single points on the same structures for 1099 steps of smaller fragments without spin. Its barriers differed from our DFT code's by a mean 0.004 eV (0.6% of their mean size), and by at most 0.03."], "outcome": "The top is a saddle that was converged on DFT's forces, with a negative curvature along its mode. DFT relaxations from its two sides gave the structures before and after it. Those could stop at 0.05 eV/Å, so either may be a shelf and no true minimum.", "top_above_the_reactants_eV": {"rev-vdW-DF2": 0.71, "r²SCAN+rVV10": 0.78, "optB88-vdW": 0.65, "RPBE": 0.6, "range": "0.18 eV, 26% of their mean size (0.13 eV without RPBE)"}, "reaction_energy_eV": {"rev-vdW-DF2": 0.28, "r²SCAN+rVV10": 0.31, "optB88-vdW": 0.27, "RPBE": 0.14, "range": "0.17 eV, 68% of their mean size (0.04 eV without RPBE)", "signs": "agree"}, "rates": {"about": "By transition-state theory, at kT/h over the highest in free energy of the top and the two sides, with no tunnelling, diffusion or count of equivalent paths. Where two fragments meet, a constant is per site, and is to be multiplied by both coverages. The adsorbate's atoms vibrate harmonically on a rigid slab, with imaginary modes and those under 50 cm⁻¹ raised to that, which understates the entropy of what is loosely bound.", "°C": [200, 300, 400], "forward": {"rev-vdW-DF2_zero_point_change_to_the_top_eV": 0.0, "rev-vdW-DF2_prefactor_over_the_top_at_300_°C_per_s": "5.0e+12", "log10_rate_constant_per_s": {"rev-vdW-DF2": [5.2, 6.5, 7.4], "r²SCAN+rVV10": [4.3, 5.8, 6.9], "optB88-vdW": [5.7, 7.0, 7.8], "RPBE": [6.3, 7.5, 8.3], "range": [2.0, 1.7, 1.4], "range_without_RPBE": [1.4, 1.2, 0.9]}}, "backward": {"rev-vdW-DF2_zero_point_change_to_the_top_eV": 0.01, "rev-vdW-DF2_prefactor_over_the_top_at_300_°C_per_s": "4.4e+11", "log10_rate_constant_per_s": {"rev-vdW-DF2": [7.1, 7.8, 8.4], "r²SCAN+rVV10": [6.5, 7.4, 8.0], "optB88-vdW": [7.5, 8.2, 8.7], "RPBE": [6.7, 7.5, 8.1], "range": [1.0, 0.8, 0.7], "range_without_RPBE": [1.0, 0.8, 0.7]}}}, "in_rev-vdW-DF2": {"apart": {"Ti(NH3)Br3*": "Ti to 1 N and 4 Ti; Br to 1 Ti (×3); N to 1 Ti", "TiBr3*": "Ti to 1 N and 4 Ti; Br to 1 Ti (×3)", "NH3*": "N to 1 Ti"}, "along_the_path": {"before": {"eV_against_the_top_on_the_structures_mesh": -0.7, "parting_Ti1–N5_Å": 2.34, "bonded": "Ti to 1 N and 4 Ti; Br to 1 Ti (×3); N to 1 Ti"}, "top": {"eV_against_the_top_on_the_structures_mesh": 0.0, "parting_Ti1–N5_Å": 3.66, "bonded": "Ti to 2 N and 2 Ti; Br to 1 Ti (×3); N to 1 Ti"}, "after": {"eV_against_the_top_on_the_structures_mesh": -0.72, "parting_Ti1–N5_Å": 4.8, "bonded": "Ti to 1 N and 4 Ti; Br to 1 Ti (×3); N to 1 Ti"}}, "at_the_top": {"bonds_to_the_slab_Å": {"Ti1–N(s)": [2.17, 2.38], "Ti1–Ti(s)": [2.51, 2.68], "Br2–Ti(s)": [3.02], "Br3–Ti(s)": [3.12], "Br4–Ti(s)": [2.83], "N5–Ti(s)": [2.26]}, "own_bonds_Å": {"Ti1–Br2": 2.57, "Ti1–Br3": 2.55, "Ti1–Br4": 2.51, "N5–H6": 1.03, "N5–H7": 1.03, "N5–H8": 1.02}, "bader_charge_e": -0.42, "bader_charges_e": {"Ti1": 1.45, "Br2": -0.64, "Br3": -0.65, "Br4": -0.62, "N5": -1.1, "H6": 0.38, "H7": 0.39, "H8": 0.37}, "work_function_eV": {"clean": 3.17, "with_it": 4.18}, "d_band_centre_of_the_bonded_atoms_when_clean_eV": 0.79, "largest_move_of_a_slab_atom_Å": 0.18, "wavenumbers_cm-1": "25i 51 61 63 68 76 88 98 139 162 188 210 220 247 295 309 566 575 1187 1585 1604 3280 3361 3429", "structure_Å": "Ti1 0.00 0.00 1.84; Br2 2.36 -0.06 2.85; Br3 -0.94 2.16 2.83; Br4 -1.53 -1.80 2.70; N5 1.51 -3.31 2.24; H6 0.58 -3.22 2.67; H7 2.10 -2.60 2.69; H8 1.88 -4.24 2.48; Ti(s) -1.15 -1.47 -0.08; Ti(s) 0.67 1.28 -0.21; N(s) -1.41 0.67 0.05; N(s) 0.93 -0.88 0.10; Ti(s) 3.09 -0.50 -0.05; Ti(s) -1.87 2.79 -0.08; Ti(s) 1.44 -3.07 -0.01"}}, "notes_on_the_results": {"doubts": ["The minimum just after the top lies 0.31 eV below the products apart, so the way back from there is that much higher."]}, "run_times": ["a search for a fragment's poses with the learned potential PET-MAD (104 atoms): 526 s on 16 vCPUs (AMD EPYC).", "a search for a step's saddles with the learned potential PET-MAD (104 atoms): 1,789 s on 16 vCPUs (AMD EPYC).", "rev-vdW-DF2 search for a saddle and its ends in our DFT code, with the learned potential PET-MAD choosing the steps, 2 runs (104 atoms): 561 to 5,048 s each on 16 vCPUs (AMD EPYC, Intel Xeon).", "rev-vdW-DF2 relaxation of a slab in our DFT code (96 atoms): 72 s on 16 vCPUs (Intel Xeon).", "rev-vdW-DF2 single point on a slab in our DFT code, with a search for lower electronic states, 2 runs (96 atoms): 50 to 317 s each on 16 vCPUs (AMD EPYC, Intel Xeon).", "r²SCAN+rVV10 single point on a slab in our DFT code, with a search for lower electronic states, 2 runs (96 to 104 atoms): 131 to 160 s each on 16 vCPUs (AMD EPYC).", "optB88-vdW single point on a slab in our DFT code, with a search for lower electronic states, 2 runs (96 to 104 atoms): 41 to 105 s each on 16 vCPUs (AMD EPYC, Intel Xeon).", "RPBE single point on a slab in our DFT code, with a search for lower electronic states, 2 runs (96 to 104 atoms): 47 to 171 s each on 16 vCPUs (Intel Xeon).", "searches for saddles and their ends with a learned potential, and not DFT (104 atoms): 36 s on one shared H100.", "rev-vdW-DF2 single point on a slab in our DFT code, with a search for lower electronic states (104 atoms): 351 s on 32 vCPUs (Intel Xeon).", "rev-vdW-DF2 force constants of an adsorbate by finite differences in our DFT code, 2 runs (104 atoms): 585 to 1,320 s each on 16 vCPUs (AMD EPYC, Intel Xeon)."]}